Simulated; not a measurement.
{"material": "amorphous ZnSnO₃", "defect": "La in place of Sn", "method": "These results are calculated by density functional theory, in the hybrid HSE06 unless a key names another functional. The film is modelled by 6 periodic cells, with no surface, which were chosen from 8 for a low energy and a wide gap. First the learned potential PET-MAD-S 1.6 quenched them from the melt at about 60 K/ps, with springs to keep hot anions from pairing. r²SCAN then aged each by keeping whichever of over 100 local disturbances lowered it, and r²SCAN+rVV10 relaxed it to zero stress. Plain r²SCAN then relaxed its atoms once more. Each site is a random Sn atom of a cell. The film only relaxes about the defect, and isn't melted or annealed with it, so an impurity that was there during growth may be bonded otherwise. Our plane-wave PAW DFT code relaxed each charge at fixed volume and spin, first in r²SCAN (500 eV) from distorted starts and from the neighbouring charges' structures, and then in HSE06 (450 eV) from the best of those, at the k-point (¼, ¼, ¼), with Γ too for the band edges. Spin–orbit coupling and zero-point motion are left out. Charged cells have Kumagai and Oba's correction, and vertical levels that of Gake et al., both in our own code, with the film's dielectric constants from perturbation theory in r²SCAN, at Γ in one to three of its cells.", "known_error": "In our tests, mostly on vacancies, H and main-group guests in oxides and nitrides, a site's thermodynamic level in HSE06 moved by 0.05 eV in VASP at the same structures (root mean square), by 0.2 in a cell four times as large, and by 0.2 with 60% more starts, which moved a mean of six sites by 0.1. Most hardly moved, and a few by 1 eV or more. Those starts moved HSE06's vertical levels by 0.4 eV, and formation energies in both HSE06 and r²SCAN by 0.2, apart from two sites in Si₃N₄. Where we compared them, HSE06's gaps of such cells lay from about 1.5 eV under measured ones (SiO₂ and AlN) to about 1 over (Nb₂O₅), so whether a level near an edge is in a real film's gap isn't settled.", "check_against_measurements": "In HSE06, eleven vertical levels in amorphous oxides were 0.9 eV from measured absorption, photoemission and detrapping energies (root mean square), which misses our bar of 0.6, though an absorption also has the attraction that these leave out. The error in a change was 1.2 eV, against 2.1 for predicting none. HSE06's thermodynamic levels in two silicate glasses failed against redox potentials in melts: under 80% of pairs were in order, and changes were worse than predicting none. A melt compensates each charge and these cells don't, and the errors follow the defect's charge, by about 1 eV for each unit.", "definitions": "A level is the Fermi level at which two relaxed charges are equal in energy, whatever barrier lies between them. A vertical level keeps the atoms of its first charge, and has no attraction between electron and hole. Each method's edges are its own highest filled and lowest empty levels of the same cell with nothing added. They can be tail states, and they and the film's own traps can lie on the miscoordinated atoms that a fast quench leaves. U is the level at which a charge gains an electron less that at which it loses one. It is given only at sites where every carrier is on or beside the defect, and the spin on the La changes in both steps with no bond between anions made or broken, so its mean needn't be the difference of the mean levels. A carrier counts as spread if under about half of it lies in a sphere of 15 atoms' volume. So small a cell can't hold a shallow, hydrogen-like state. A state with no unpaired electron is spin-restricted. Each method has its own state of each charge, which is the lowest that it found, except that one with a spread carrier has to be 0.7 eV lower to count, and one with a carrier trapped elsewhere 0.5 eV. Charges that weren't tried can be lower, as the film itself can trap further carriers. A bond is any contact within 0.45 Å of the covalent radii's sum that no third atom bridges at over 80°. Formation energies have the Fermi level at the method's own valence edge, and exchange atoms with double hcp La and grey Sn. They leave out what the glass itself gained, where undoing the defect shows a gain. If the La held all the change, its formal valence would be the charge plus 4. An atom's spin or share is that in its Voronoi cell.", "charges_tried": ["0", "−1"], "site": "5 of 6", "place_angstrom": [0.68, 4.13, 6.64], "bonds_of_the_Sn_that_was_there_in_r2scan": "O at 2.00, O at 2.04, O at 2.05, O at 2.07, O at 2.10, O at 2.18 Å", "the_host_cells_atoms_by_number_of_bonds_in_r2scan": {"O": {"3": 44, "4": 19}, "Sn": {"5": 6, "6": 15}, "Zn": {"3": 1, "4": 15, "5": 5}}, "structure_before_relaxing_made_from_the_r2scan_host": {"lattice_angstrom": [[10.829, -0.054, -0.116], [-0.051, 10.991, 0.168], [-0.115, 0.17, 10.831]], "positions_angstrom": {"O1": [5.59, 1.34, 6.99], "O2": [10.02, 7.13, 3.83], "O3": [5.53, 1.42, 10.45], "O4": [0.97, 8.15, 5.74], "O5": [3.1, 6.61, 8.19], "O6": [7.96, 2.64, 5.92], "O7": [8.58, 5.85, 9.74], "O8": [3.0, 1.12, 8.79], "O9": [9.78, 3.94, 2.46], "O10": [4.75, 8.95, 3.37], "O11": [2.29, 5.01, 5.63], "O12": [2.45, 0.02, 1.31], "O13": [3.14, 5.42, 10.56], "O14": [0.18, 4.65, 10.52], "O15": [4.3, 9.68, 7.27], "O16": [6.32, 9.38, 0.71], "O17": [3.99, 10.98, 5.03], "O18": [1.65, 11.0, 6.86], "O19": [8.86, 8.48, 10.56], "O20": [10.04, 9.82, 4.89], "O21": [0.06, 1.63, 1.02], "O22": [8.53, 11.06, 10.57], "O23": [6.7, 10.26, 5.08], "O24": [7.37, 0.75, 2.51], "O25": [5.36, 3.75, 1.13], "O26": [0.18, 2.15, 6.53], "O27": [10.34, 6.23, 1.42], "O28": [4.1, 4.98, 3.24], "O29": [10.47, 1.85, 9.08], "O30": [9.43, 8.11, 7.89], "O31": [7.02, 9.9, 8.58], "O32": [8.67, 6.55, 5.96], "O33": [-0.08, 9.27, 1.86], "O34": [9.08, 0.14, 7.23], "O35": [9.76, 4.13, 7.56], "O36": [1.73, 3.93, 8.41], "O37": [1.72, 7.09, 3.13], "O38": [7.68, 6.02, 1.39], "O39": [1.74, 1.89, 4.02], "O40": [0.34, 10.25, 9.75], "O41": [8.08, 3.14, 0.38], "O42": [8.03, 9.15, 2.89], "O43": [6.97, 3.7, 3.3], "O44": [9.81, 1.39, 3.95], "O45": [5.64, 7.29, 9.68], "O46": [4.26, 2.4, 3.42], "O47": [1.15, 7.55, 10.08], "O48": [1.65, 4.16, 2.46], "O49": [5.39, 4.43, 5.74], "O50": [2.81, 2.67, 11.07], "O51": [6.69, 6.54, 3.9], "O52": [7.55, 2.42, 8.59], "O53": [7.12, 5.17, 7.52], "O54": [5.1, 3.88, 8.73], "O55": [4.78, 6.73, 1.62], "O56": [3.26, 2.58, 6.41], "O57": [4.83, 0.5, 1.97], "O58": [1.57, 10.34, 3.98], "O59": [0.53, 6.11, 7.54], "O60": [10.59, 4.4, 4.78], "O61": [3.67, 9.74, 10.33], "O62": [3.77, 7.46, 5.21], "O63": [6.07, 7.85, 6.53], "Sn64": [9.12, 9.78, 8.98], "Sn65": [6.37, 3.23, 7.13], "Sn66": [3.69, 0.75, 10.75], "Sn67": [3.3, 4.15, 1.37], "Sn68": [0.3, 5.53, 3.24], "Sn69": [3.69, 3.75, 4.83], "Sn70": [9.11, 6.01, 7.84], "Sn71": [3.1, 0.59, 3.19], "Sn72": [9.31, 4.73, 0.6], "Sn73": [6.05, 5.35, 2.4], "Sn74": [2.3, 6.93, 6.41], "Sn75": [0.51, 0.6, 5.14], "Sn76": [6.04, 2.21, 2.37], "Sn77": [6.69, 6.14, 5.83], "Sn78": [0.55, 8.67, 3.74], "Sn79": [3.68, 0.59, 6.79], "Sn80": [4.95, 9.14, 5.39], "Sn81": [1.51, 5.75, 9.39], "Sn82": [6.21, 10.0, 2.59], "Sn83": [9.23, 2.17, 7.5], "Zn84": [6.58, 10.94, 10.15], "Zn85": [8.8, 9.61, 1.2], "Zn86": [7.02, 11.01, 6.89], "Zn87": [3.4, 3.05, 8.45], "Zn88": [4.63, 5.74, 9.18], "Zn89": [8.48, 10.83, 4.2], "Zn90": [3.67, 7.14, 3.21], "Zn91": [6.38, 3.17, 10.1], "Zn92": [0.3, 2.49, 2.72], "Zn93": [9.81, 8.19, 5.99], "Zn94": [5.59, 8.6, 8.3], "Zn95": [10.76, 7.73, 0.39], "Zn96": [8.34, 7.21, 2.96], "Zn97": [9.13, 1.87, 10.69], "Zn98": [0.98, 0.76, 8.34], "Zn99": [8.88, 3.23, 4.21], "Zn100": [0.57, 10.82, 0.89], "Zn101": [7.39, 7.23, 10.49], "Zn102": [1.99, 9.17, 9.72], "Zn103": [4.83, 8.13, 0.33], "Zn104": [0.9, 2.86, 10.41], "La105": [0.68, 4.13, 6.64]}}, "gap_in_hse06_ev": 2.44, "gap_in_r2scan_ev": 1.25, "levels": [{"charges": "0/−1", "above_valence_edge_in_hse06_ev": 0.7, "below_conduction_edge_in_hse06_ev": 1.73, "above_valence_edge_in_r2scan_ev": -0.05, "notes_on_hse06": ["Here the spin changes on the atoms beside the La, and hardly on the La itself."]}], "vertical_levels": [{"from_charge": "0", "to_charge": "−1", "above_valence_edge_in_hse06_ev": 2.37, "below_conduction_edge_in_hse06_ev": 0.07}], "states_in_hse06": [{"charge": "0", "unpaired_electrons": 1, "carriers": "on or beside the defect", "lowest_of_the_charges_tried_at_fermi_levels": "below 0.70 eV", "formation_energy_in_r2scan_ev": -1.94, "bonds_of_the_added_La": "O at 2.26, O at 2.30, O at 2.35, O at 2.38, O at 2.46, O at 2.55, O at 2.59 Å", "atoms_with_most_spin": [{"atom": "O35", "spin": 0.61, "from_the_added_atom_angstrom": 2.5, "bonds": "Sn at 2.05, Sn at 2.08, La at 2.46 Å"}, {"atom": "O6", "spin": 0.34, "from_the_added_atom_angstrom": 3.9, "bonds": "Zn at 2.06, Sn at 2.10, Sn at 2.11 Å"}], "other_minima": [{"uncorrected_energy_over_this_in_hse06_ev": -0.46, "unpaired_electrons": 1, "carriers": "some trapped elsewhere in the film"}, {"uncorrected_energy_over_this_in_hse06_ev": -0.3, "unpaired_electrons": 1, "carriers": "some trapped elsewhere in the film"}], "unpaired_electrons_tried_in_either_method": [1], "starts": {"HSE06": 4, "r²SCAN": 10}, "largest_force_ev_per_angstrom": 0.044, "relaxed_positions_of_atoms_that_moved_over_0.15_angstrom": {"O3": [5.61, 1.54, 10.59], "O6": [8.04, 2.86, 5.97], "O7": [8.43, 5.71, 9.74], "O11": [2.47, 5.21, 5.38], "O13": [3.09, 5.4, 10.71], "O14": [0.02, 4.63, 10.55], "O15": [4.44, 9.85, 7.23], "O17": [4.04, 11.17, 5.02], "O24": [7.53, 0.68, 2.31], "O25": [5.39, 3.86, 1.02], "O26": [0.02, 1.74, 6.63], "O34": [8.91, 0.05, 7.27], "O35": [9.5, 4.03, 7.34], "O36": [1.79, 3.87, 8.77], "O39": [1.61, 1.82, 4.07], "O41": [7.96, 3.01, 0.46], "O43": [6.9, 3.59, 3.19], "O46": [3.89, 2.63, 3.12], "O55": [4.93, 6.87, 1.66], "O56": [3.24, 2.7, 6.27], "O57": [4.92, 0.65, 2.05], "O59": [0.3, 5.96, 7.84], "O60": [10.55, 4.42, 4.63], "O62": [3.79, 7.64, 5.17], "Sn67": [3.34, 4.02, 1.49], "Sn69": [3.81, 3.84, 4.73], "Sn76": [6.39, 2.22, 1.84], "Sn79": [3.7, 0.75, 6.79], "Sn80": [4.95, 9.29, 5.35], "Sn81": [1.43, 5.73, 9.52], "Sn83": [9.15, 2.02, 7.55], "Zn87": [3.46, 3.06, 9.02], "Zn88": [4.5, 5.79, 9.31], "Zn91": [6.42, 3.34, 9.98], "La105": [0.94, 3.85, 6.54]}}, {"charge": "−1", "unpaired_electrons": 0, "lowest_of_the_charges_tried_at_fermi_levels": "above 0.70 eV", "formation_energy_in_r2scan_ev": -1.98, "correction_included_in_hse06_ev": 0.03, "bonds_of_the_added_La": "O at 2.29, O at 2.30, O at 2.34, O at 2.35, O at 2.39, O at 2.60, O at 2.60 Å", "unpaired_electrons_tried_in_either_method": [0], "starts": {"HSE06": 2, "r²SCAN": 8}, "largest_force_ev_per_angstrom": 0.017, "relaxed_positions_of_atoms_that_moved_over_0.15_angstrom": {"O3": [5.62, 1.54, 10.6], "O11": [2.46, 5.22, 5.39], "O13": [3.14, 5.41, 10.72], "O15": [4.39, 9.81, 7.25], "O16": [6.26, 9.53, 0.73], "O17": [4.03, 11.15, 5.03], "O24": [7.52, 0.67, 2.32], "O25": [5.39, 3.86, 1.01], "O26": [0.01, 1.74, 6.57], "O34": [8.94, 0.09, 7.3], "O36": [1.85, 3.9, 8.75], "O41": [7.98, 3.01, 0.43], "O43": [6.91, 3.58, 3.16], "O46": [3.89, 2.64, 3.12], "O47": [1.23, 7.56, 10.24], "O51": [6.82, 6.43, 3.89], "O55": [4.94, 6.89, 1.69], "O56": [3.25, 2.68, 6.26], "O57": [4.91, 0.64, 2.05], "O59": [0.53, 6.13, 7.71], "O60": [10.5, 4.41, 4.63], "O62": [3.7, 7.64, 5.22], "Sn67": [3.34, 4.01, 1.49], "Sn69": [3.79, 3.86, 4.74], "Sn70": [9.23, 5.91, 7.85], "Sn76": [6.41, 2.21, 1.81], "Zn87": [3.49, 3.05, 9.01], "Zn91": [6.46, 3.34, 9.94], "La105": [0.95, 3.84, 6.54]}}]}